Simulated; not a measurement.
{"guest": "Ta", "face": "Ru(0001)", "about": "Ta in place of Ru, from the face inwards. That bears on whether it gathers at the face of a growing film of Ru, or is buried in it. The face was cut from the crystal with a = 2.71, c = 4.28 Å.", "method": "Plane-wave PAW DFT in VASP 6.6.1, with its usual datasets at 450 eV. rev-vdW-DF2 made the structures, from the proposals of the learned potential PET-MAD. RPBE, BEEF-vdW and r²SCAN+rVV10 are single points on those, with all lengths scaled to each one's own lattice. The face is an ideal one, in a small cell with no other defect, and energies are electronic unless they say otherwise. The slab is Ru54, 10.6 Å thick with its lowest 18 atoms held, in a cell of 0.57 nm² by 24.2 Å. Its k-mesh is 3×3 for structures and 4×4 shifted for energies, which are extrapolated from a Gaussian smearing of 0.2 eV, and have a dipole correction. The slab's runs have no spin, and each state was tested for a magnet from one start in rev-vdW-DF2. Against rev-vdW-DF2's, lengths are +0.9% in RPBE, +0.8% in BEEF-vdW, -0.3% in r²SCAN+rVV10. The guest is counted from solid Ta, and the atom that it replaces from solid Ru.", "search": "One Ru atom was replaced in each of 3 of its planes. At each site, PET-MAD relaxed 32 starts up to 1.5 Å off the site, and DFT the lowest one or two that stayed within 2.4 Å of it and left the other atoms on theirs. Any structure in which whole planes of the film had slid was set aside, even if lower, since these values are for the unfaulted film. The guest may be lower between the atoms, on top of the face, or where a neighbour has filled the site, none of which is sought here, and nor is any barrier.", "known_errors": ["Our check against measurements, mostly quoted ones, had only lone atoms in pure metals, with no halogen and only two on a lattice site. It added the interstitials' zero-point energies. For the deepest H's energy against the enthalpy of solution in the bulk, in 14 cases (H), rev-vdW-DF2 was off by a mean 0.11 eV (24% of their mean size), and by 21% in the changes between them, which met our mark. The first figure is 42% in RPBE, 52% in BEEF-vdW and 23% in r²SCAN+rVV10. For the face's state against the deepest, beside the enthalpy of segregation, in 15 cases (C, S, Si and H), rev-vdW-DF2 was off by a mean 0.29 eV (23% of their mean size), and by 56% in the changes between them, which missed our mark. The first figure is 25% in RPBE, 25% in BEEF-vdW and 30% in r²SCAN+rVV10. Those on a lattice site were off by 0.70 eV (50%) and 0.75 eV (79%), against measurements that we had marked beforehand as weak.", "In random samples, the differences between a case's states and tops moved by a mean 0.01 eV (1% of their mean size) and at most 0.10 eV, in 174 cases, with two more k-points each way in rev-vdW-DF2. Lone atoms' formation energies then moved by a mean 0.01 eV (1% of their mean size) and at most 0.14 eV, in 171 cases. The Bader charges' grid wasn't tested.", "Our DFT code, a second code with its own datasets, differed on the energies between states and tops by a mean 0.02 eV (1% of their mean size) and at most 0.14 eV, in 122 cases, and in r²SCAN+rVV10 by a mean 0.02 eV (1% of their mean size) and at most 0.15 eV, in 122 cases. It didn't repeat the formation energies.", "On lattice sites, a larger slab moved those differences in rev-vdW-DF2 by a mean 0.11 eV (13% of their mean size) and at most 0.53 eV, in 18 cases, and the formation energies by a mean 0.09 eV (5% of their mean size) and at most 0.59 eV, in 20 cases.", "Between the atoms, a larger slab moved those differences in rev-vdW-DF2 by a mean 0.08 eV (4% of their mean size) and at most 0.37 eV, in 9 cases, and the formation energies by a mean 0.05 eV (4% of their mean size) and at most 0.20 eV, in 9 cases.", "With three times the starts, on the same potential, 1 of 119 states and 1 of 15 tops were new or over 0.05 eV lower."], "sites": [{"site_under_the_outermost_atoms_Å": 0.0, "the_guest_lies": "in the site", "formation_energy_eV": {"rev-vdW-DF2": -0.98, "RPBE": -0.89, "BEEF-vdW": -0.88, "r²SCAN+rVV10": -1.06, "range": "0.18 eV, 19% of their mean size", "signs": "agree"}, "energy_over_that_at_4.2_Å_eV": {"rev-vdW-DF2": -0.35, "RPBE": -0.26, "BEEF-vdW": -0.2, "r²SCAN+rVV10": -0.38, "range": "0.18 eV, 61% of their mean size", "signs": "agree"}, "in_rev-vdW-DF2": {"move_off_the_site_Å": 0.11, "height_over_the_clean_face's_outermost_atoms_Å": 0.11, "nearest_neighbours_Å": {"Ru": [2.66, 2.66, 2.66, 2.74, 2.74, 2.74, 2.74, 2.74, 2.74]}, "bader_charge_e": 1.08, "largest_move_of_a_film_atom_Å": 0.04, "it_and_its_neighbours_Å": "Ta 0.00 0.00 0.11; Ru 1.35 0.78 -2.05; Ru 0.00 -1.56 -2.05; Ru -1.35 0.78 -2.05; Ru -1.38 -2.37 0.01; Ru 1.37 2.38 0.01; Ru 2.74 -0.01 0.01; Ru -1.37 2.38 0.01; Ru -2.74 -0.01 0.01; Ru 1.38 -2.37 0.01"}}, {"site_under_the_outermost_atoms_Å": 2.1, "the_guest_lies": "in the site", "formation_energy_eV": {"rev-vdW-DF2": -1.11, "RPBE": -1.12, "BEEF-vdW": -1.17, "r²SCAN+rVV10": -1.22, "range": "0.11 eV, 10% of their mean size", "signs": "agree"}, "energy_over_that_at_4.2_Å_eV": {"rev-vdW-DF2": -0.48, "RPBE": -0.49, "BEEF-vdW": -0.49, "r²SCAN+rVV10": -0.54, "range": "0.06 eV, 12% of their mean size", "signs": "agree"}, "in_rev-vdW-DF2": {"move_off_the_site_Å": 0.06, "height_over_the_clean_face's_outermost_atoms_Å": -2.0, "nearest_neighbours_Å": {"Ru": [2.61, 2.61, 2.61, 2.72, 2.72, 2.72, 2.72, 2.72, 2.72, 2.72, 2.72, 2.72]}, "bader_charge_e": 1.29, "largest_move_of_a_film_atom_Å": 0.08, "it_and_its_neighbours_Å": "Ta 0.00 0.00 -2.00; Ru -1.37 -0.79 0.07; Ru 0.00 1.59 0.07; Ru 1.38 -0.79 0.07; Ru 1.37 -0.79 -4.21; Ru 0.00 1.58 -4.21; Ru -1.37 -0.79 -4.21; Ru -1.36 -2.36 -2.03; Ru -2.72 0.00 -2.03; Ru 1.37 2.36 -2.03; Ru 1.36 -2.36 -2.03; Ru -1.37 2.36 -2.03; Ru 2.72 0.00 -2.03"}}, {"site_under_the_outermost_atoms_Å": 4.2, "the_guest_lies": "in the site", "formation_energy_eV": {"rev-vdW-DF2": -0.63, "RPBE": -0.64, "BEEF-vdW": -0.68, "r²SCAN+rVV10": -0.68, "range": "0.05 eV, 8% of their mean size", "signs": "agree"}, "in_rev-vdW-DF2": {"move_off_the_site_Å": 0.01, "height_over_the_clean_face's_outermost_atoms_Å": -4.18, "nearest_neighbours_Å": {"Ru": [2.69, 2.69, 2.69, 2.7, 2.7, 2.7, 2.73, 2.73, 2.73, 2.73, 2.73, 2.73]}, "bader_charge_e": 1.22, "largest_move_of_a_film_atom_Å": 0.06, "it_and_its_neighbours_Å": "Ta 0.00 0.00 -4.18; Ru 0.00 -1.57 -2.00; Ru 1.36 0.78 -2.00; Ru -1.36 0.78 -2.00; Ru -1.36 0.79 -6.38; Ru 0.00 -1.58 -6.38; Ru 1.36 0.79 -6.38; Ru 1.36 2.37 -4.17; Ru -1.37 -2.36 -4.17; Ru -1.36 2.37 -4.17; Ru 1.37 -2.36 -4.17; Ru 2.73 0.00 -4.17; Ru -2.73 0.00 -4.17"}}], "run_times": ["rev-vdW-DF2 single points on a crystal at several volumes in VASP, 2 runs (1 to 2 atoms): 370 to 398 s each on 16 vCPUs (AMD EPYC).", "RPBE single points on a crystal at several volumes in VASP, 2 runs (1 to 2 atoms): 25 to 45 s each on 16 vCPUs (AMD EPYC).", "BEEF-vdW single points on a crystal at several volumes in VASP, 2 runs (1 to 2 atoms): 384 to 386 s each on 16 vCPUs (AMD EPYC).", "r²SCAN+rVV10 single points on a crystal at several volumes in VASP, 2 runs (1 to 2 atoms): 97 to 132 s each on 16 vCPUs (AMD EPYC).", "a search with the learned potential PET-MAD, 4 runs (54 atoms): 25 to 52 s each on 16 vCPUs (AMD EPYC, Intel Xeon).", "rev-vdW-DF2 relaxation of a slab in VASP, with the learned potential PET-MAD choosing the steps, 5 runs (54 atoms): 935 to 1,220 s each on 16 vCPUs (AMD EPYC, Intel Xeon).", "rev-vdW-DF2 single point on a slab in VASP, with Bader's charges by critic2, 4 runs (54 atoms): 633 to 1,055 s each on 16 vCPUs (AMD EPYC, Intel Xeon).", "RPBE, BEEF-vdW and r²SCAN+rVV10 single points on a slab in VASP, 4 runs (54 atoms): 2,285 to 4,124 s each on 16 vCPUs (AMD EPYC, Intel Xeon).", "rev-vdW-DF2 test for spin in VASP, 4 runs (54 atoms): 1,567 to 7,066 s each on 16 vCPUs (AMD EPYC)."]}